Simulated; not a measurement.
{"formula": "Y4CoSe3", "space_group": "P2/c", "property": "electric field gradients and quadrupole couplings", "method": {"name": "r²SCAN", "program": "dft", "known_error": "In our tests on 74 crystals, none a known magnet or with a U, 83 quadrupole couplings lay typically 10% from the measured ones, but small ones can be far off, and in four salts with nearly degenerate d orbitals Fe's Mössbauer splittings were mostly 1.6 to 3 times too large."}, "notes": ["The gradients are for atoms at rest. Vzz is the tensor's principal value of largest size. A coupling is the size of eQVzz/h, for the isotope's tabulated quadrupole moment Q (Stone, IAEA, INDC(NDS)-0833, 2021). A site's number counts its element's sites in the structure's order.", "The gradients are those of the magnetic state, whose order, uneven filling of the orbitals or slight distortion can give a site a gradient or an asymmetry that the structure's symmetry forbids. Where it makes a site's atoms differ, the largest is given. An NQR line leaves out the hyperfine field of that order, which would split it.", "The remaining notes are on the crystal's structure and ground state.", "r²SCAN can choose the wrong magnetic order, or give one to a crystal that really has none."], "caution": "Some of these results are doubtful; see the notes after them.", "values": {"sites": {"Y1": {"Vzz_1e21_V_per_m2": -2.53, "asymmetry": 0.84}, "Y2": {"Vzz_1e21_V_per_m2": -2.08, "asymmetry": 0.65}, "Co": {"Vzz_1e21_V_per_m2": -0.53, "asymmetry": 0.89, "Vzz_axis": "at 80° to its shortest bond (to Y)", "isotope": "59Co", "quadrupole_coupling_size_MHz": 5.39, "highest_NQR_line_MHz": 1.06}, "Se1": {"Vzz_1e21_V_per_m2": 1.53, "asymmetry": 0.07}, "Se2": {"Vzz_1e21_V_per_m2": -4.33, "asymmetry": 0.01}, "Se3": {"Vzz_1e21_V_per_m2": 3.55, "asymmetry": 0.07}}}, "structure": {"cell": {"a": 7.192, "b": 8.21, "c": 6.949, "beta": 109.28}, "sites": [["Y", "4g", 0.2221, 0.1142, 0.0023], ["Y", "4g", 0.2311, 0.346, 0.4769], ["Co", "2e", 0, 0.1196, 0.25], ["Se", "2e", 0, 0.6151, 0.25], ["Se", "2f", 0.5, 0.3849, 0.25], ["Se", "2f", 0.5, 0.875, 0.25]], "relaxed_in": "r²SCAN", "starting_structure": "a calculated one from the Alexandria database"}, "ground_state": {"method": "r²SCAN", "program": "dft", "energy_above_hull_meV_per_atom": 30, "magnetic_order": "antiferromagnetic"}, "notes_on_the_results": {"notes": ["By Löwdin's projections, Co's d orbitals hold 7.94 electrons, and dxy + dx²−y² − (dxz + dyz)/2 − dz² is −0.02, with z along the axis of Vzz. These counts move charge from anions to cations, so they compare only between sites with like neighbours, and to about 0.03 electron. A positive imbalance makes Vzz more positive, but uneven p orbitals, which aren't counted, often outweigh it.", "Where the asymmetry is near 1, Vzz's sign and axis say little.", "The remaining notes are on the crystal's structure and ground state.", "Calculated moments can open a gap as narrow as this crystal's in one that is really a metal, as r²SCAN's do in TaSe₂, though a real gap may also be wider."]}, "run_times": {"this_property": ["r²SCAN single point with electric field gradients (32 atoms, 75 k-points, spin-polarised): 2.0 min on 16 vCPUs (AMD EPYC).", "r²SCAN single point (32 atoms, 75 k-points, spin-polarised): 2.5 min on 16 vCPUs (AMD EPYC).", "Together these used 72 vCPU-minutes."]}}